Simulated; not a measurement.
{"formula": "Tl2VCl6", "space_group": "I4/mmm", "property": "Bader charges", "method": {"name": "r²SCAN+U+rVV10 (U = 1 eV on V), with Bader's analysis of the density", "program": "our DFT code", "known_error": "In our tests on over 100 crystals, our DFT code's and VASP's mean charges of an element differed by 0.01 e in the median, and by about 0.3 e at most, in perchlorates, where our DFT code's match a calculation with all the electrons."}, "notes": ["A Bader charge is not an oxidation state: in a salt it's usually smaller, and in an alloy it also counts how the atoms share the space.", "Our own script averages the atoms' charges, and gives any maximum of the density on a bond between two like atoms of a non-metal or metalloid to those atoms.", "The values leave out spin–orbit coupling.", "The remaining notes are on the crystal's structure and ground state.", "The ground state leaves out spin–orbit coupling, which may narrow or close its gap.", "In our tests on five chlorides and bromides, the gap in r²SCAN with a U was up to 1.5 eV too narrow.", "r²SCAN+U+rVV10 can choose the wrong magnetic order, or give one to a crystal that really has none.", "A U can give moments to a compound with one d electron that really has none, as it does the metal SrVO₃, and VO₂, whose ions really pair."], "caution": "The crystal's structure or ground state is in some doubt; see the notes after the results.", "values": {"mean_charges_e": {"Tl": 0.81, "V": 1.94, "Cl": -0.59}, "mean_basin_volumes_Å3": {"Tl": 28.6, "V": 8.2, "Cl": 26.6}}, "structure": {"cell": {"a": 6.87, "c": 9.522}, "sites": [["Tl", "4d", 0, 0.5, 0.25], ["V", "2a", 0, 0, 0], ["Cl", "4e", 0, 0, 0.2412], ["Cl", "8h", 0.2387, 0.2387, 0]], "relaxed_in": "r²SCAN+U+rVV10 (U = 1 eV on V)", "starting_structure": "a calculated one from the Alexandria database"}, "ground_state": {"method": "r²SCAN+U+rVV10", "program": "our DFT code", "energy_above_hull_meV_per_atom": 0, "magnetic_order": "ferromagnetic", "kind_of_order_is_decided_in_this_method": false}, "notes_on_the_results": {"notes": ["The remaining notes are on the crystal's structure and ground state.", "The crystal's relaxation began in space group P2_1/c with 18 atoms in the primitive cell, and ended within 0.03 Å of the higher symmetry of space group I4/mmm.", "The magnetic order is undecided, since the lowest states are too close to rank with confidence.", "The gap depends on the order: in r²SCAN+U+rVV10 and on the same k-points, another state, with opposed spins and no net moment, has a gap that is 0.19 eV wider."]}, "run_times": {"this_property": ["Our DFT code, r²SCAN+U+rVV10 single point with Bader charges (18 atoms, 96 k-points, spin-polarised): 78 s on 16 vCPUs (Intel Xeon)."]}}